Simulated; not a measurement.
{"formula": "V2WMo", "space_group": "P4/mmm", "property": "Bader charges", "method": {"name": "r²SCAN, with Bader's analysis of the density", "program": "our DFT code", "known_error": "In our tests on over 100 crystals, our DFT code's and VASP's mean charges of an element differed by 0.01 e in the median, and by about 0.3 e at most, in perchlorates, where our DFT code's match a calculation with all the electrons."}, "notes": ["A Bader charge is not an oxidation state: in a salt it's usually smaller, and in an alloy it also counts how the atoms share the space.", "Our own script averages the atoms' charges, and gives any maximum of the density on a bond between two like atoms of a non-metal or metalloid to those atoms.", "Electrons between the atoms, as in an electride, count as an atom's unless the density has a maximum there.", "The values leave out spin–orbit coupling."], "structure": {"cell": {"a": 3.059, "c": 6.13}, "sites": [["V", "2g", 0, 0, 0.2514], ["W", "1c", 0.5, 0.5, 0], ["Mo", "1d", 0.5, 0.5, 0.5]], "relaxed_in": "r²SCAN", "starting_structure": "a calculated one from the Alexandria database"}, "values": {"mean_charges_e": {"V": 0.69, "W": -0.79, "Mo": -0.59}, "mean_basin_volumes_Å3": {"V": 10.4, "W": 18.9, "Mo": 17.6}}, "ground_state": {"method": "r²SCAN", "program": "our DFT code", "energy_above_hull_meV_per_atom": 5, "magnetic_order": "none"}, "run_times": {"this_property": ["Our DFT code, r²SCAN single point with Bader charges (4 atoms, 3,584 k-points): 19 s on 4 vCPUs (AMD EPYC)."]}}